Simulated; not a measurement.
{"formula": "La", "space_group": "P6_3/mmc", "property": "Raman spectrum", "method": {"name": "harmonic modes at Γ, from force constants by perturbation theory in r²SCAN", "program": "The DFT code, with our own scripts for the modes and their symmetries", "known_error": "In our tests on 8 metals, half of 23 measured Raman lines were met within 2.1%, but three were 13 to 15% off."}, "notes": ["The k-points can move a metal's low modes far: in our tests a denser mesh raised one by half in one metal, and made a large imaginary one real in another."], "caution": "Some of these results are doubtful; see the notes after them.", "structure": {"cell": {"a": 3.782, "c": 12.036}, "sites": [["La", "2a", 0, 0, 0], ["La", "2c", "1/3", "2/3", 0.25]], "relaxed_in": "r²SCAN", "starting_structure": "a measured one from the Crystallography Open Database"}, "values": {"lines_allowed_by_symmetry": 1, "strongest_line_cm-1": null, "strongest_line_percent_of_area": null, "strongest_line_efficiency_1e-9_per_cm_per_sr": null, "total_efficiency_1e-9_per_cm_per_sr": null, "lines": [{"frequency_cm-1": 32, "symmetry": "E2g"}], "optical_modes_by_where_symmetry_allows_them": {"Raman": "E2g", "infrared": "A2u + E1u", "neither Raman nor infrared": "B1g + B2u + E2u"}}, "ground_state": {"method": "r²SCAN", "program": "dft", "energy_above_hull_meV_per_atom": 0, "magnetic_order": "none"}, "notes_on_the_results": {"notes": ["There is no first-order Raman line above 50 cm⁻¹. Weaker scattering by pairs of phonons isn't calculated.", "Its harmonic spectrum, by frozen waves, has a mode of 13i cm⁻¹ at M, so the crystal may distort at 0 K, and all of this is for the undistorted structure."]}, "run_times": {"this_property": ["r²SCAN DFPT Γ-point phonons with their ground state (4 atoms, 1,734 k-points): 2.4 min on 16 vCPUs (AMD EPYC)."]}}